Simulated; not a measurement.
{"formula": "Ba3Ti2O6", "space_group": "I4/mmm", "property": "relaxed structure and formation energy", "method": {"name": "r²SCAN", "program": "dft", "known_error": "On oxides and halides in our tests, it missed measured formation enthalpies by 0.07 eV per atom and volumes by 1% on average. Its competing phases and elements may have used any of our builds. Put on one zero, their energies agreed within 0.13 meV per atom in nine of ten, but about one magnetic run in fifty ended in another state."}, "notes": ["A learned potential took the relaxation's first steps, and DFT finished it. No distortion of lower symmetry was looked for, except any that an order of spins or orbitals brings, so the crystal may be unstable against one.", "The hull is built from a list of measured and predicted phases of these elements, in the same method. Most of those were relaxed by a learned potential and then loosely by DFT, which in a few left the potential's cell as it was.", "In our tests the cohesive energies of 22 transition metals missed by 0.4 eV per atom on average, and a compound carries its elements' errors in proportion.", "The states at the Fermi level are averaged over about 0.1 eV.", "A label such as Ba1 counts that element's sites, in the structure's order.", "The formation energy is relative to bcc Ba, ω-Ti (lower in r²SCAN than its usual form) and O₂ molecules.", "Our list of phases has no other structure of this formula, so none was compared."], "values": {"formation_energy_eV_per_atom": -3.094, "energy_above_hull_meV_per_atom": 48, "cohesive_energy_eV_per_atom": 6.05, "band_gap_eV": 0.0, "states_at_fermi_level_per_eV_per_atom": 0.29, "unenhanced_sommerfeld_coefficient_mJ_per_K2_per_mol_of_atoms": 0.68, "density_g_per_cm3": 5.8, "volume_Å3_per_atom": 15.71, "magnetic_order": "none", "list_of_orders": [{"order": "parallel spins (0.2 μB on Ti)", "energy_meV_per_magnetic_atom": -6.8}, {"order": "no moments", "energy_meV_per_magnetic_atom": 0}], "dimensions_of_bonding": 3, "is_polar": false, "nearest_neighbours_Å": {"Ti–O": 1.92, "Ba–O": 2.79}, "neighbours": {"Ba1": "8 O at 2.84 Å", "Ba2": "9 O (5 at 2.79 and 4 at 2.82 Å)", "Ti": "5 O (1 at 1.92 and 4 at 2.00 Å) [TiO₅ square pyramid]", "O1": "1 Ti at 1.92 Å and 5 Ba (1 at 2.79 and 4 at 2.82 Å)", "O2": "2 Ti at 2.00 Å (171° apart) and 4 Ba (2 at 2.79 and 2 at 2.84 Å)"}, "shortest_distances_of_other_pairs_Å": {"Ba–Ti": 3.34, "Ba–Ba": 3.97, "Ti–Ti": 3.99}, "lowest_mixture_of_other_formulas": [{"formula": "Ba2TiO4", "space_group": "P2_1/c", "share_of_atoms": 0.926, "formation_energy_eV_per_atom": -3.286, "structure_is_from": "the Materials Project"}, {"formula": "Ti3O", "space_group": "Cmmm", "share_of_atoms": 0.066, "formation_energy_eV_per_atom": -1.531, "structure_is_from": "our own calculations"}, {"formula": "Ba", "share_of_atoms": 0.008}], "energy_above_that_mixture_meV_per_atom": 48}, "structure": {"cell": {"a": 3.987, "c": 21.739}, "sites": [["Ba", "2a", 0, 0, 0], ["Ba", "4e", 0, 0, 0.1826], ["Ti", "4e", 0, 0, 0.3995], ["O", "4e", 0, 0, 0.3111], ["O", "8g", 0, 0.5, 0.0931]], "relaxed_in": "r²SCAN", "before_relaxation": {"source": "a calculated one from the Alexandria database", "space_group": "I4/mmm", "cell": {"a": 4.028, "c": 21.956}, "sites": [["Ba", "2a", 0, 0, 0], ["Ba", "4e", 0, 0, 0.1824], ["Ti", "4e", 0, 0, 0.3994], ["O", "4e", 0, 0, 0.3109], ["O", "8g", 0, 0.5, 0.0927]]}}, "notes_on_the_results": {"notes": ["In r²SCAN+U the crystal comes out ferromagnetic instead.", "Through its 8 O, Ba1 shares faces with 2 Ba, edges with 4 Ba and 8 Ti, and corners with 8 Ba. Through its 9 O, Ba2 shares faces with 5 Ba and 4 Ti, edges with 4 Ba, and corners with 8 Ba and 1 Ti. Through its 5 O, Ti shares faces with 4 Ba, edges with 4 Ba, and corners with 1 Ba and 4 Ti (Ti–O–Ti 171°).", "The Ti₃O in the mixture lies 6 meV per atom below a measured form, which is in space group P-31c (COD 1529954).", "This is the lowest state found from nine collinear starts. The list's distances and energies, per Ti, are from rougher runs with fewer k-points, on the structure relaxed from parallel spins. With the two compared states relaxed and with the full k-points, none of them keeps its moments.", "Its electrons could fill whole bands, but these overlap the next by at least 0.73 eV."]}, "run_times": {"relaxation_and_ground_state": ["The learned potential PET-MAD, first guess at the structure, which DFT may not use (11 atoms): 22 s on 4 vCPUs (AMD EPYC).", "r²SCAN single point, 15 runs: from 6 s (11 atoms, 100 k-points, light settings) to 31 s (22 atoms, 64 k-points, spin-polarised, light settings) on 4 vCPUs, summing to 3.5 min.", "r²SCAN relaxation, 5 runs (11 atoms): from 21 s (675 k-points, 5 steps) to 2.9 min (243 k-points, spin-polarised, 6 steps) on 4 vCPUs, summing to 5.3 min.", "r²SCAN single point with band energies (11 atoms, 256 k-points, bands at 119 k-points): 22 s on 4 vCPUs (Intel Xeon 6975P-C).", "Together these used 38 vCPU-minutes."]}}